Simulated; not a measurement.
{"formula": "Ti2CrB6", "space_group": "P6/mmm", "property": "relaxed structure and formation energy", "method": {"name": "r²SCAN", "program": "dft", "known_error": "On magnetic metals in our tests, it missed measured formation enthalpies by 0.08 eV per atom and volumes by 2% on average. Its competing phases and elements may have used any of our builds. Put on one zero, their energies agreed within 0.13 meV per atom in nine of ten, but about one magnetic run in fifty ended in another state."}, "notes": ["A learned potential took the relaxation's first steps, and DFT finished it. No distortion of lower symmetry was looked for, except any that an order of spins or orbitals brings, so the crystal may be unstable against one.", "The hull is built from a list of measured and predicted phases of these elements, in the same method. Most of those were relaxed by a learned potential and then loosely by DFT, which in a few left the potential's cell as it was.", "In our tests the cohesive energies of 22 transition metals missed by 0.4 eV per atom on average, and a compound carries its elements' errors in proportion.", "The states at the Fermi level are averaged over about 0.1 eV.", "Our list of phases has no other structure of this formula, so none was compared.", "r²SCAN puts the magnetic metals Cr, Fe and Co too low in energy beside many of their compounds, so one that has been made can seem unstable, most of all where that element is among its competing phases. In our tests, the formation energies of CoSb, Co₂P, Zr₂Co, HfCo₂, FeGe, FeSi and Cr₃Si lay about 0.1 to 0.2 eV per atom above measured ones, but those of Pt's alloys with Cr or Fe (CrPt₃, FePt, FePt₃ and Fe₃Pt) lay about as far below.", "r²SCAN can give a metal moments that are too large, or that the real one lacks, and can choose the wrong order."], "values": {"formation_energy_eV_per_atom": -0.849, "energy_above_hull_meV_per_atom": 12, "cohesive_energy_eV_per_atom": 6.4, "band_gap_eV": 0.0, "states_at_fermi_level_per_eV_per_atom": 0.18, "unenhanced_sommerfeld_coefficient_mJ_per_K2_per_mol_of_atoms": 0.42, "density_g_per_cm3": 4.73, "volume_Å3_per_atom": 8.28, "magnetic_order": "ferromagnetic", "kind_of_order_is_decided_in_this_method": true, "net_moment_μB_per_formula_unit": 2.02, "dimensions_of_bonding": 3, "is_polar": false, "nearest_neighbours_Å": {"B–B": 1.73, "Cr–B": 2.35, "Ti–B": 2.36}, "neighbours": {"Ti": "12 B at 2.36 Å, 5 Ti (3 at 3.00 and 2 at 3.18 Å) and 3 Cr at 3.00 Å", "Cr": "12 B at 2.35 Å and 6 Ti at 3.00 Å", "B": "3 B (2 at 1.73 and 1 at 1.75 Å), 2 Cr at 2.35 Å and 4 Ti at 2.36 Å"}, "shortest_distances_of_other_pairs_Å": {"Cr–Cr": 3.18}, "lowest_mixture_of_other_formulas": [{"formula": "TiB2", "space_group": "P6/mmm", "share_of_atoms": 0.667, "formation_energy_eV_per_atom": -1.115, "structure_is_from": "the Materials Project"}, {"formula": "CrB2", "space_group": "P6/mmm", "share_of_atoms": 0.333, "formation_energy_eV_per_atom": -0.351, "structure_is_from": "the Materials Project"}], "energy_above_that_mixture_meV_per_atom": 12}, "structure": {"cell": {"a": 5.202, "c": 3.181}, "sites": [["Ti", "2c", "1/3", "2/3", 0], ["Cr", "1a", 0, 0, 0], ["B", "6k", 0.3316, 0, 0.5]], "relaxed_in": "r²SCAN", "before_relaxation": {"source": "a calculated one from the Alexandria database", "space_group": "P6/mmm", "cell": {"a": 5.209, "c": 3.17}, "sites": [["Ti", "2c", "1/3", "2/3", 0], ["Cr", "1a", 0, 0, 0], ["B", "6k", 0.331, 0, 0.5]]}}, "notes_on_the_results": {"notes": ["The formation energy is relative to ω-Ti (lower in r²SCAN than its usual form), antiferromagnetic bcc Cr and α-rhombohedral B.", "The relaxed crystal is itself among the listed phases, one from Alexandria.", "Its electrons could fill whole bands, but these overlap the next by at least 1.24 eV."]}, "run_times": {"relaxation_and_ground_state": ["The learned potential PET-OMat, first guess at the structure, which DFT may not use (9 atoms): 8 s on 4 vCPUs (AMD EPYC).", "r²SCAN single point, 8 runs: from 6 s (9 atoms, 768 k-points, light settings) to 17 s (9 atoms, 1,600 k-points, spin-polarised) on 4 vCPUs (AMD EPYC), summing to 92 s.", "r²SCAN single point, 9 runs (spin-polarised): from 9 s (18 atoms, 384 k-points, light settings) to 28 s (36 atoms, 280 k-points) on 16 vCPUs (AMD EPYC), summing to 2.4 min.", "r²SCAN relaxation, 4 runs (spin-polarised): from 8 s (9 atoms, 588 k-points, 6 steps) to 23 s (36 atoms, 120 k-points, 6 steps) on 16 vCPUs (AMD EPYC), summing to 53 s.", "r²SCAN single point with band energies (9 atoms, 1,600 k-points, bands at 255 k-points, spin-polarised): 9 s on 16 vCPUs (AMD EPYC).", "Together these used 61 vCPU-minutes."]}}